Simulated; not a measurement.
{"formula": "Ca2MnV2O8·2H2O", "space_group": "P-1", "property": "electric field gradients and quadrupole couplings", "method": {"name": "r²SCAN+U (U = 1.7 eV on Mn and 1 eV on V)", "program": "dft", "known_error": "In our tests on 74 crystals, none a known magnet or with a U, 83 quadrupole couplings lay typically 10% from the measured ones, but small ones can be far off, and in four salts with nearly degenerate d orbitals Fe's Mössbauer splittings were mostly 1.6 to 3 times too large."}, "notes": ["The gradients are for atoms at rest. Vzz is the tensor's principal value of largest size. A coupling is the size of eQVzz/h, for the isotope's tabulated quadrupole moment Q (Stone, IAEA, INDC(NDS)-0833, 2021). A site's number counts its element's sites in the structure's order.", "The gradients are those of the magnetic state, whose order, uneven filling of the orbitals or slight distortion can give a site a gradient or an asymmetry that the structure's symmetry forbids. Where it makes a site's atoms differ, the largest is given. An NQR line leaves out the hyperfine field of that order, which would split it.", "Our tests had no ²H. Where water or a CH₃, NH₃ or NH₄ group turns, a measured coupling is an average, and can be far smaller.", "The remaining notes are on the crystal's structure and ground state.", "In our tests on oxides of divalent Mn or Ni, the gap in r²SCAN with a U was mostly too narrow, by up to 1.8 eV.", "r²SCAN+U can choose the wrong magnetic order, or give one to a crystal that really has none."], "caution": "Some of these results are doubtful; see the notes after them.", "structure": {"cell": {"a": 5.736, "b": 5.809, "c": 6.781, "alpha": 90.63, "beta": 75.35, "gamma": 72.05}, "sites": [["Ca", "2i", 0.3167, 0.4112, 0.7617], ["Mn", "1a", 0, 0, 0], ["V", "2i", 0.3526, 0.247, 0.2319], ["O", "2i", 0.0727, 0.148, 0.6976], ["O", "2i", 0.1161, 0.3, 0.104], ["O", "2i", 0.2953, 0.4795, 0.4137], ["O", "2i", 0.3686, 0.7497, 0.9364], ["O", "2i", 0.3893, 0.9794, 0.3343], ["H", "2i", 0.0776, 0.7476, 0.3399], ["H", "2i", 0.1933, 0.0577, 0.5668]], "relaxed_in": "r²SCAN+U (U = 1.7 eV on Mn and 1 eV on V)", "starting_structure": "a calculated one from the Open Quantum Materials Database"}, "values": {"sites": {"Ca": {"Vzz_1e21_V_per_m2": 2.05, "asymmetry": 0.88, "isotope": "43Ca", "quadrupole_coupling_size_MHz": 2.02, "highest_NQR_line_MHz": 0.397}, "Mn": {"Vzz_1e21_V_per_m2": -3.26, "asymmetry": 0.47, "isotope": "55Mn", "quadrupole_coupling_size_MHz": 26.0, "highest_NQR_line_MHz": 7.52}, "V": {"Vzz_1e21_V_per_m2": 3.42, "asymmetry": 0.53, "Vzz_axis": "at 89° to its shortest bond (to O)", "isotope": "51V", "quadrupole_coupling_size_MHz": 4.3, "highest_NQR_line_MHz": 0.894}, "O1": {"Vzz_1e21_V_per_m2": -12.4, "asymmetry": 0.75, "isotope": "17O", "quadrupole_coupling_size_MHz": 7.69, "highest_NQR_line_MHz": 2.12}, "O2": {"Vzz_1e21_V_per_m2": 2.03, "asymmetry": 0.49, "isotope": "17O", "quadrupole_coupling_size_MHz": 1.26, "highest_NQR_line_MHz": 0.362}, "O3": {"Vzz_1e21_V_per_m2": 1.62, "asymmetry": 0.41, "isotope": "17O", "quadrupole_coupling_size_MHz": 1.0, "highest_NQR_line_MHz": 0.291}, "O4": {"Vzz_1e21_V_per_m2": 2.21, "asymmetry": 0.71, "isotope": "17O", "quadrupole_coupling_size_MHz": 1.37, "highest_NQR_line_MHz": 0.379}, "O5": {"Vzz_1e21_V_per_m2": -2.09, "asymmetry": 0.59, "isotope": "17O", "quadrupole_coupling_size_MHz": 1.3, "highest_NQR_line_MHz": 0.367}, "H1": {"Vzz_1e21_V_per_m2": 3.33, "asymmetry": 0.14, "isotope": "2H", "quadrupole_coupling_size_MHz": 0.23, "highest_NQR_line_MHz": 0.18}, "H2": {"Vzz_1e21_V_per_m2": 2.77, "asymmetry": 0.13, "isotope": "2H", "quadrupole_coupling_size_MHz": 0.191, "highest_NQR_line_MHz": 0.15}}}, "ground_state": {"method": "r²SCAN+U", "program": "dft", "energy_above_hull_meV_per_atom": 0, "magnetic_order": "ferromagnetic", "kind_of_order_is_decided_in_this_method": false}, "notes_on_the_results": {"notes": ["By Löwdin's projections, V's d orbitals hold 3.27 electrons, and dxy + dx²−y² − (dxz + dyz)/2 − dz² is +0.06, with z along the axis of Vzz. These counts move charge from anions to cations, so they compare only between sites with like neighbours, and to about 0.03 electron. A positive imbalance makes Vzz more positive, but uneven p orbitals, which aren't counted, often outweigh it.", "Where the asymmetry is near 1, Vzz's sign and axis say little.", "The remaining notes are on the crystal's structure and ground state.", "The magnetic order is undecided, since the lowest states are too close to rank with confidence."]}, "run_times": {"this_property": ["r²SCAN+U single point with electric field gradients (19 atoms, 240 k-points, spin-polarised): 60 s on 16 vCPUs (Intel Xeon).", "r²SCAN+U single point (19 atoms, 240 k-points, spin-polarised): 80 s on 16 vCPUs (Intel Xeon).", "Together these used 37 vCPU-minutes."]}}